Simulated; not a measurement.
{"formula": "La3Mg9Ag2", "space_group": "Immm", "property": "relaxed structure and formation energy", "method": {"name": "r²SCAN", "program": "dft", "known_error": "On alloys and other crystals with few anions or none in our tests, it missed measured formation enthalpies by 0.05 eV per atom and volumes by 1.5% on average. Its competing phases and elements may have used any of our builds. Put on one zero, their energies agreed within 0.13 meV per atom in nine of ten, but about one magnetic run in fifty ended in another state."}, "notes": ["A learned potential took the relaxation's first steps, and DFT finished it. No distortion of lower symmetry was looked for, except any that an order of spins or orbitals brings, so the crystal may be unstable against one.", "The hull is built from a list of measured and predicted phases of these elements, in the same method. Most of those were relaxed by a learned potential and then loosely by DFT, which in a few left the potential's cell as it was.", "In our tests the cohesive energies of 22 transition metals missed by 0.4 eV per atom on average, and a compound carries its elements' errors in proportion.", "The states at the Fermi level are averaged over about 0.1 eV.", "A label such as La1 counts that element's sites, in the structure's order.", "The formation energy is relative to double hcp La, hcp Mg and fcc Ag.", "Our list of phases has no other structure of this formula, so none was compared."], "structure": {"cell": {"a": 5.036, "b": 11.406, "c": 12.488}, "sites": [["La", "2a", 0, 0, 0], ["La", "4i", 0, 0, 0.2877], ["Mg", "2d", 0.5, 0, 0.5], ["Mg", "8l", 0, 0.2788, 0.1311], ["Mg", "8l", 0, 0.3618, 0.3651], ["Ag", "4h", 0, 0.1627, 0.5]], "relaxed_in": "r²SCAN", "before_relaxation": {"source": "a calculated one from the Alexandria database", "space_group": "Immm", "cell": {"a": 5.055, "b": 11.157, "c": 12.786}, "sites": [["La", "2a", 0, 0, 0], ["La", "4i", 0, 0, 0.2878], ["Mg", "2d", 0.5, 0, 0.5], ["Mg", "8l", 0, 0.2799, 0.1338], ["Mg", "8l", 0, 0.3631, 0.3637], ["Ag", "4h", 0, 0.161, 0.5]]}}, "values": {"formation_energy_eV_per_atom": -0.101, "energy_above_hull_meV_per_atom": 89, "cohesive_energy_eV_per_atom": 2.45, "band_gap_eV": 0.0, "states_at_fermi_level_per_eV_per_atom": 0.75, "unenhanced_sommerfeld_coefficient_mJ_per_K2_per_mol_of_atoms": 1.77, "density_g_per_cm3": 3.94, "volume_Å3_per_atom": 25.62, "magnetic_order": "none", "dimensions_of_bonding": 3, "is_polar": false, "nearest_neighbours_Å": {"Mg–Ag": 2.83, "Mg–Mg": 2.99, "La–Ag": 3.24, "La–Mg": 3.41}, "neighbours": {"La1": "12 Mg (8 at 3.41 and 4 at 3.58 Å) and 2 La at 3.59 Å", "La2": "2 Ag at 3.24 Å, 12 Mg at 3.53 to 3.73 Å and 1 La at 3.59 Å", "Mg1": "4 Mg at 3.01 Å, 4 Ag at 3.13 Å and 4 La at 3.66 Å", "Mg2": "5 Mg at 2.99 to 3.27 Å, 2 Ag at 3.08 Å and 4 La (1 at 3.58, 2 at 3.71 and 1 at 3.73 Å)", "Mg3": "1 Ag at 2.83 Å, 5 Mg at 2.99 to 3.37 Å and 4 La (2 at 3.41 and 2 at 3.53 Å)", "Ag": "8 Mg (2 at 2.83, 4 at 3.08 and 2 at 3.13 Å) and 2 La at 3.24 Å"}, "shortest_distances_of_other_pairs_Å": {"Ag–Ag": 3.71}, "lowest_mixture_of_other_formulas": [{"formula": "LaMg4Ag", "space_group": "P-62m", "share_of_atoms": 0.429, "formation_energy_eV_per_atom": -0.183, "structure_is_by_analogy": true}, {"formula": "LaMg3", "space_group": "Fm-3m", "share_of_atoms": 0.286, "formation_energy_eV_per_atom": -0.152, "structure_is_from": "the Materials Project"}, {"formula": "LaMg2Ag", "space_group": "Cmcm", "share_of_atoms": 0.286, "formation_energy_eV_per_atom": -0.238, "structure_is_from": "OQMD"}], "energy_above_that_mixture_meV_per_atom": 89}, "notes_on_the_results": {"notes": ["No lower state came from starting with parallel spins. The first, coarse run had moments, which died in the relaxation."]}, "run_times": {"relaxation_and_ground_state": ["The learned potential PET-MAD, first guess at the structure, which DFT may not use (14 atoms): 11 s on 4 vCPUs (AMD EPYC).", "r²SCAN single point, 4 runs (14 atoms): from 31 s to 1.7 min (both of those: 81 k-points, spin-polarised, light settings) on 4 vCPUs (Intel Xeon), summing to 3.8 min.", "r²SCAN single point (14 atoms, 288 k-points): 11 s on 16 vCPUs (Intel Xeon).", "r²SCAN relaxation, 2 runs (14 atoms, 135 k-points, spin-polarised, 9 steps): 61 to 67 s each on 16 vCPUs (Intel Xeon).", "r²SCAN single point with band energies (14 atoms, 144 k-points, bands at 114 k-points): 25 s on 16 vCPUs (Intel Xeon).", "Together these used 59 vCPU-minutes."]}}